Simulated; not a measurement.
{"formula": "Ca5P8", "space_group": "C2/m", "property": "elastic stiffness", "method": {"name": "r²SCAN, from the stresses under strains of about 1% with the atoms relaxed, at 0 K", "program": "dft", "known_error": "In our tests of r²SCAN on semiconductors and insulators without moments, the bulk modulus was typically 6% from the measured one (167 crystals), and the shear modulus 4%, mostly too high (57)."}, "notes": ["The constants are the independent ones, in Voigt's notation, with x along a and y in the plane of a and b.", "The first three moduli are a polycrystal's, as Hill's means of Reuss's and Voigt's bounds, and they give the sound speeds and the Debye temperature. The hydrostatic bulk modulus is a single crystal's, in the limit of zero pressure. The minimum conductivity is Cahill's estimate of what vibrations alone would carry in the same solid fully disordered, at high temperature, and isn't the crystal's.", "An elastically stable crystal can still have unstable vibrations.", "The remaining notes are on the crystal's structure and ground state.", "The gap in r²SCAN is typically 20 to 30% too narrow, by our tests."], "values": {"bulk_modulus_GPa": 56.4, "shear_modulus_GPa": 41.6, "young_modulus_GPa": 100, "poisson_ratio": 0.2, "elastically_stable": true, "elastic_constants_GPa": {"C11": 109, "C12": 28.6, "C13": 30.1, "C22": 116, "C23": 28.4, "C33": 109, "C44": 42.7, "C55": 45.9, "C66": 41.7, "C15": -5.5, "C25": 11.3, "C35": 1.1, "C46": 11.2}, "density_g_per_cm3": 2.54, "hydrostatic_bulk_modulus_GPa": 56.3, "bulk_modulus_bounds_GPa": [56.3, 56.5], "shear_modulus_bounds_GPa": [40.6, 42.6], "universal_anisotropy_index": 0.24, "bulk_over_shear_modulus": 1.36, "young_moduli_along_x_y_z_GPa": [95.6, 101, 96.6], "linear_compressibilities_along_x_y_z_per_TPa": [5.94, 5.74, 6.06], "longitudinal_sound_speed_km_per_s": 6.63, "transverse_sound_speed_km_per_s": 4.04, "mean_sound_speed_km_per_s": 4.46, "debye_temperature_K": 471, "minimum_lattice_thermal_conductivity_W_per_m_K": 1.0}, "structure": {"cell": {"a": 6.911, "b": 11.9, "c": 7.487, "beta": 108.19}, "sites": [["Ca", "2a", 0, 0, 0], ["Ca", "4g", 0, 0.3251, 0], ["Ca", "4h", 0, 0.1654, 0.5], ["P", "4i", 0.2784, 0, 0.7422], ["P", "4i", 0.4474, 0, 0.3367], ["P", "8j", 0.2315, 0.3476, 0.7401]], "relaxed_in": "r²SCAN", "starting_structure": "a calculated one from the Materials Project"}, "ground_state": {"method": "r²SCAN", "program": "dft", "energy_above_hull_meV_per_atom": 0, "magnetic_order": "none"}, "run_times": {"this_property": ["r²SCAN relaxation in a fixed cell for the elastic constants, 3 runs (13 atoms, 63 k-points): from 29 s (4 steps) to 86 s (5 steps) on 4 vCPUs (Intel Xeon 6975P-C), summing to 2.8 min.", "r²SCAN relaxation in a fixed cell for the elastic constants, 4 runs (13 atoms, 63 k-points): from 27 s (3 steps) to 40 s (6 steps) on 16 vCPUs (Intel Xeon), summing to 2.3 min.", "r²SCAN relaxation in a fixed cell for the elastic constants, 2 runs (13 atoms, 63 k-points, 5 steps): 9 s each on one H100 GPU.", "Together these used 47 vCPU-minutes and 19 s of an H100."]}}